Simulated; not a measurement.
{"formula": "Y3Mg3PdPt2", "space_group": "P-62m", "property": "orbital make-up of the electronic states", "method": {"name": "r²SCAN, with Löwdin's projections of the states", "program": "our DFT code", "known_error": "In our tests on 61 crystals, our DFT code and VASP agreed within 0.05 eV on a centre and 1 point on a share nine times in ten, but another choice of orbitals often changes a share by 10 to 60% of itself, and typically moves a centre by 0.1 eV, or by 0.3 for an early metal's d and 0.7 for a metal's p."}, "notes": ["Our DFT code projects the states on free atoms' orbitals, made orthogonal by Löwdin's method, and our own script averages over energy, so counts and shares are approximate.", "A shell's centre is the mean energy of the middle 80% of its filled states, over all its element's atoms, and its marks are the means around their 10% and 90% points. Its count includes its share of the bonds, so a formally empty shell has one too.", "Energies are from the Fermi level, and states are counted down to −12 eV, or −17 for Y 4d. A shell may have gaps between its marks, so its centre is a mean and needn't be a level. Weight in a distant band can pull a mark far out, and the centre too.", "Densities of states are of both spins, and are converged to about 5%, except beside narrow peaks and in dips. Those at the Fermi level are averaged over about 0.1 eV, so beside a steep edge they take in its tail.", "The rest of the states lies in shells that aren't named, such as most elements' outer s, or in no orbital, as between the atoms. Most metals' empty p shells aren't projected on, so their neighbours' counts and shares take in part of that weight.", "The d shell of Y is wide enough to take in part of the neighbours' states, so its weight in the filled states and at the Fermi level can be too high.", "These states are calculated without spin–orbit coupling, which would split Pt 5d."], "structure": {"cell": {"a": 7.43, "c": 4.013}, "sites": [["Y", "3f", 0.415, 0, 0], ["Mg", "3g", 0.7548, 0, 0.5], ["Pd", "1a", 0, 0, 0], ["Pt", "2d", "1/3", "2/3", 0.5]], "relaxed_in": "r²SCAN", "starting_structure": "a calculated one from the Open Quantum Materials Database"}, "values": {"filled_shells": {"Y 4d": {"electrons_per_atom": 2.2, "centre_eV": -2.38, "lower_mark_eV": -4.5, "upper_mark_eV": -0.2}, "Pd 4d": {"electrons_per_atom": 9.6, "centre_eV": -3.47, "lower_mark_eV": -4.1, "upper_mark_eV": -2.9}, "Pt 5d": {"electrons_per_atom": 9.1, "centre_eV": -3.54, "lower_mark_eV": -4.2, "upper_mark_eV": -2.8}}, "states_at_the_fermi_level_per_eV_per_atom": 0.87, "mean_states_per_eV_per_atom_in_ranges_from_the_fermi_level": {"−1.5 to 0 eV": 0.4, "−0.3 to 0 eV": 0.63, "0 to 0.3 eV": 0.8, "0 to 1.5 eV": 0.61}, "shares_at_the_fermi_level_percent": {"Y 4d": 55, "Pt 5d": 5, "Pd 4d": 2, "the rest": 38}, "states_at_the_fermi_level_per_eV_per_atom_of_its_element": {"Y 4d": 1.44, "Pd 4d": 0.17, "Pt 5d": 0.18}}, "ground_state": {"method": "r²SCAN", "program": "our DFT code", "energy_above_hull_meV_per_atom": 2, "magnetic_order": "none"}, "notes_on_the_results": {"notes": ["Within 1.5 eV of the Fermi level the density of states, per eV and atom and averaged over about 0.1 eV, is highest (0.87) at the Fermi level. It stays above half of that from −0.62 to +1.38 eV. Within 1.5 eV of the Fermi level it is lowest (0.21) at −1.30 eV."]}, "run_times": {"this_property": ["Our DFT code, r²SCAN single point with density of states (9 atoms, 324 k-points, 1,600-point k-mesh for the density of states): 30 s on 16 vCPUs (AMD EPYC)."]}}